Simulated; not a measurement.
{"formula": "NiMnFeS3", "space_group": "P2_1/m", "property": "altermagnetism and spin splitting", "method": {"name": "r²SCAN+rVV10", "program": "dft", "known_error": "Its classing of a given order agreed with a second analysis for all 137 antiferromagnets in our tests, so it is as sure as the calculated order and structure."}, "notes": ["The remaining notes are on the crystal's structure and ground state.", "r²SCAN+rVV10 can give a metal moments that are too large, or that the real one lacks, and can choose the wrong order."], "caution": "The crystal's structure or ground state is in some doubt; see the notes after the results.", "structure": {"cell": {"a": 6.477, "b": 3.505, "c": 9.253, "beta": 98.34}, "sites": [["Ni", "2e", 0.0631, 0.25, 0.4192], ["Mn", "2e", 0.221, 0.25, 0.697], ["Fe", "2e", 0.617, 0.25, 0.0862], ["S", "2e", 0.5664, 0.25, 0.8388], ["S", "2e", 0.7353, 0.25, 0.497], ["S", "2e", 0.9483, 0.25, 0.179]], "relaxed_in": "r²SCAN+rVV10", "starting_structure": "a calculated one from the Open Quantum Materials Database"}, "values": {"is_altermagnet": false, "largest_spin_moment_within_a_sphere_μB": 3.73}, "ground_state": {"method": "r²SCAN+rVV10", "program": "dft", "energy_above_hull_meV_per_atom": 141, "magnetic_order": "antiferromagnetic"}, "notes_on_the_results": {"notes": ["In the calculated order, spins are parallel out to 2.52 Å, and opposed in all of the Mn–Ni pairs at 2.63 Å and in all at 2.65 Å. The real crystal's pattern can be another.", "It isn't an altermagnet, since a translation takes one spin's atoms to the other's, which makes the two spins' bands the same at every k-point. None of the orders that were searched is one.", "The remaining notes are on the crystal's structure and ground state.", "Against the structure on which the magnetic orders were first compared, the lowest one's relaxation strains the crystal by up to 1.4% and shifts atoms by up to 0.11 Å.", "The ground state's bands, in r²SCAN+rVV10, touch or overlap only slightly, and that functional can close a real gap."]}}